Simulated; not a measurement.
{"material": "amorphous Al₀.₆Sc₀.₄O₁.₅ on GaN", "family": "amorphous insulators on GaN and silicon carbide", "design": {"channel": "GaN", "host": "Al", "guest": "Sc", "share": 0.4, "nitrogen": 0}, "what": "one periodic stack of amorphous Al₀.₆Sc₀.₄O₁.₅ and GaN(0001), with two interfaces", "formula": "Al30Ga120Sc20H18N120O84", "method": "Quenched from the melt with the learned potential PET-MAD, and partly relaxed in r²SCAN with the channel's inner planes held. The barriers use this stack's line-up, HSE06 edges for the channel, and dielectric-dependent PBE0 edges for the vibrating glass. The channel is two mirrored halves, whose backs are capped with hydrogen and face each other across a gap.", "check_against_measurements": {"summary": "Barriers for holes were compared with 18 photoemission values from three groups, mostly of simple oxides on GaN. A change of insulator within one group's values was 0.63 eV off, against 1.03 eV for predicting no change, but among the metal oxides alone it was hardly better than predicting no change. Barriers for electrons failed the same check (1.6 eV off, no better than no change), and oxynitrides, the interface's own dipole and the other properties are unchecked.", "properties": {"barrier for holes": {"bar": "missed, with an error in a change of 0.63 eV, where 0.5 was allowed and predicting no change gives 1.03", "least_change_taken_as_resolved": "0.65 eV"}}, "failed": {"barrier for electrons": "an error in a change of 1.63 eV, against a bar of 0.50 and 1.60 for predicting no change"}}, "known_limit": "Against 12 measured cases on GaN and SiC, ten of this method's conduction edges were within about 0.8 eV, as often high as low. MgO's was about 3 eV too low, and that of an oxide of Al and Ti 1.5 eV too high. So a change in the barrier for electrons between insulators was no better than predicting none.", "caveats": ["By our own rule, a cell is partly crystallised if its cations' strongest Bragg peak is over half a perfect crystal's. Glassy ones have 0.15 to 0.4 of it, and some lie between.", "The hybrid's gaps of these glasses can miss those of real films by about 2 eV either way. Silica's is 9.9 eV against a measured 8.9 (Afanas'ev and Stesmans, 2000), and MgO's barriers on GaN are 2.3 eV for holes and 0.1 for electrons, against a measured 1.2 and 2.8 (Supardan and colleagues, 2019)."], "against_photoemission": "This very pair wasn't compared. In the check's Al₂O₃ on GaN, the insulator's conduction edge over the channel's valence edge is 0.13 eV above the median of 3 series of measurements (whose values span 0.8 eV), and the barrier for holes is within 0.1 eV of the median of 2 series of measurements (whose values span 0.8 eV). In the check's Al₀.₆₄Ti₀.₃₆O₁.₆₈ on GaN, the insulator's conduction edge over the channel's valence edge is 1.55 eV above one group's measured value, and the barrier for holes is 0.66 eV above one group's measured value. This design may miss by another amount.", "quench_ps": 13.8, "partly_crystallised": false, "strongest_bragg_peak_of_the_cations": 0.224, "barriers_ev": {"electrons": 1.743, "holes": 1.618}, "r2scan_gap_at_one_k_point_ev": 1.768, "largest_force_left_ev_angstrom": 0.072, "structure_from_learned_potential": {"lattice_angstrom": [[9.567, 5.524, 0.0], [-9.567, 5.524, 0.0], [0.0, 0.0, 45.885]], "sites_fractional": [["Ga", 0.9902, 0.4936, 0.6093], ["Ga", 0.1696, 0.8348, 0.6122], ["Ga", 0.0046, 0.9995, 0.6132], ["Ga", 0.1635, 0.3328, 0.6102], ["Ga", 0.3397, 0.6699, 0.6119], ["Ga", 0.3321, 0.1628, 0.6119], ["Ga", 0.4985, 0.4968, 0.6114], ["Ga", 0.6718, 0.8383, 0.6134], ["Ga", 0.5053, 0.9997, 0.6142], ["Ga", 0.665, 0.3318, 0.6105], ["Ga", 0.833, 0.6651, 0.6094], ["Ga", 0.838, 0.1629, 0.6119], ["N", 0.1664, 0.6641, 0.5997], ["N", 0.3376, 0.0001, 0.598], ["N", 0.1677, 0.1664, 0.5983], ["N", 0.3336, 0.5009, 0.5975], ["N", 0.5034, 0.8333, 0.5976], ["N", 0.4966, 0.3297, 0.5974], ["N", 0.6635, 0.6667, 0.5984], ["N", 0.8388, 0.9969, 0.5973], ["N", 0.671, 0.1664, 0.5985], ["N", 0.828, 0.4969, 0.5952], ["N", 0.0034, 0.8342, 0.5976], ["N", 0.9992, 0.3321, 0.5959], ["Ga", 0.167, 0.6666, 0.5556], ["Ga", 0.3348, 0.0003, 0.5555], ["Ga", 0.1665, 0.1661, 0.5553], ["Ga", 0.3336, 0.5006, 0.555], ["Ga", 0.501, 0.8337, 0.5554], ["Ga", 0.4994, 0.3327, 0.5549], ["Ga", 0.6656, 0.6672, 0.5554], ["Ga", 0.8341, 0.9993, 0.5552], ["Ga", 0.6673, 0.1661, 0.5557], ["Ga", 0.8323, 0.4993, 0.5538], ["Ga", 0.0009, 0.8341, 0.5551], ["Ga", 0.9994, 0.3325, 0.5543], ["N", 0.0, 0.5, 0.5409], ["N", 0.1667, 0.8333, 0.5409], ["N", 0.0, 0.0, 0.5409], ["N", 0.1667, 0.3333, 0.5409], ["N", 0.3333, 0.6667, 0.5409], ["N", 0.3333, 0.1667, 0.5409], ["N", 0.5, 0.5, 0.5409], ["N", 0.6667, 0.8333, 0.5409], ["N", 0.5, 0.0, 0.5409], ["N", 0.6667, 0.3333, 0.5409], ["N", 0.8333, 0.6667, 0.5409], ["N", 0.8333, 0.1667, 0.5409], ["Ga", 0.0, 0.5, 0.4983], ["Ga", 0.1667, 0.8333, 0.4983], ["Ga", 0.0, 0.0, 0.4983], ["Ga", 0.1667, 0.3333, 0.4983], ["Ga", 0.3333, 0.6667, 0.4983], ["Ga", 0.3333, 0.1667, 0.4983], ["Ga", 0.5, 0.5, 0.4983], ["Ga", 0.6667, 0.8333, 0.4983], ["Ga", 0.5, 0.0, 0.4983], ["Ga", 0.6667, 0.3333, 0.4983], ["Ga", 0.8333, 0.6667, 0.4983], ["Ga", 0.8333, 0.1667, 0.4983], ["N", 0.1667, 0.6667, 0.4843], ["N", 0.3333, 1.0, 0.4843], ["N", 0.1667, 0.1667, 0.4843], ["N", 0.3333, 0.5, 0.4843], ["N", 0.5, 0.8333, 0.4843], ["N", 0.5, 0.3333, 0.4843], ["N", 0.6667, 0.6667, 0.4843], ["N", 0.8333, 1.0, 0.4843], ["N", 0.6667, 0.1667, 0.4843], ["N", 0.8333, 0.5, 0.4843], ["N", 0.0, 0.8333, 0.4843], ["N", 1.0, 0.3333, 0.4843], ["Ga", 0.1667, 0.6667, 0.4417], ["Ga", 0.3333, 1.0, 0.4417], ["Ga", 0.1667, 0.1667, 0.4417], ["Ga", 0.3333, 0.5, 0.4417], ["Ga", 0.5, 0.8333, 0.4417], ["Ga", 0.5, 0.3333, 0.4417], ["Ga", 0.6667, 0.6667, 0.4417], ["Ga", 0.8333, 1.0, 0.4417], ["Ga", 0.6667, 0.1667, 0.4417], ["Ga", 0.8333, 0.5, 0.4417], ["Ga", 0.0, 0.8333, 0.4417], ["Ga", 1.0, 0.3333, 0.4417], ["N", 0.0, 0.5, 0.4277], ["N", 0.1667, 0.8333, 0.4277], ["N", 0.0, 0.0, 0.4277], ["N", 0.1667, 0.3333, 0.4277], ["N", 0.3333, 0.6667, 0.4277], ["N", 0.3333, 0.1667, 0.4277], ["N", 0.5, 0.5, 0.4277], ["N", 0.6667, 0.8333, 0.4277], ["N", 0.5, 0.0, 0.4277], ["N", 0.6667, 0.3333, 0.4277], ["N", 0.8333, 0.6667, 0.4277], ["N", 0.8333, 0.1667, 0.4277], ["Ga", 0.0, 0.5, 0.3851], ["Ga", 0.1667, 0.8333, 0.3851], ["Ga", 0.0, 0.0, 0.3851], ["Ga", 0.1667, 0.3333, 0.3851], ["Ga", 0.3333, 0.6667, 0.3851], ["Ga", 0.3333, 0.1667, 0.3851], ["Ga", 0.5, 0.5, 0.3851], ["Ga", 0.6667, 0.8333, 0.3851], ["Ga", 0.5, 0.0, 0.3851], ["Ga", 0.6667, 0.3333, 0.3851], ["Ga", 0.8333, 0.6667, 0.3851], ["Ga", 0.8333, 0.1667, 0.3851], ["N", 0.1667, 0.6667, 0.3711], ["N", 0.3333, 1.0, 0.3711], ["N", 0.1667, 0.1667, 0.3711], ["N", 0.3333, 0.5, 0.3711], ["N", 0.5, 0.8333, 0.3711], ["N", 0.5, 0.3333, 0.3711], ["N", 0.6667, 0.6667, 0.3711], ["N", 0.8333, 1.0, 0.3711], ["N", 0.6667, 0.1667, 0.3711], ["N", 0.8333, 0.5, 0.3711], ["N", 0.0, 0.8333, 0.3711], ["N", 1.0, 0.3333, 0.3711], ["H", 0.3333, 1.0, 0.3489], ["H", 0.1667, 0.1667, 0.3489], ["H", 0.3333, 0.5, 0.3489], ["H", 0.5, 0.8333, 0.3489], ["H", 0.6667, 0.6667, 0.3489], ["H", 0.6667, 0.1667, 0.3489], ["H", 0.8333, 0.5, 0.3489], ["H", 0.0, 0.8333, 0.3489], ["H", 1.0, 0.3333, 0.3489], ["Ga", 0.0077, 0.5058, 0.0006], ["Ga", 0.1757, 0.8385, 0.0007], ["Ga", 0.0094, 0.0013, 0.9977], ["Ga", 0.1667, 0.3368, 0.9988], ["Ga", 0.3425, 0.6757, 0.002], ["Ga", 0.3425, 0.1741, 0.0011], ["Ga", 0.5035, 0.5016, 0.0009], ["Ga", 0.6679, 0.83, 0.0015], ["Ga", 0.5056, 0.0029, 0.9979], ["Ga", 0.6779, 0.3421, 0.0008], ["Ga", 0.8386, 0.6724, 0.0005], ["Ga", 0.8375, 0.166, 0.0017], ["N", 0.1734, 0.6718, 0.0145], ["N", 0.3422, 0.0061, 0.014], ["N", 0.1702, 0.1711, 0.0124], ["N", 0.3349, 0.5025, 0.0137], ["N", 0.506, 0.84, 0.015], ["N", 0.5073, 0.3378, 0.0147], ["N", 0.6702, 0.6658, 0.0149], ["N", 0.8408, 0.9973, 0.0133], ["N", 0.67, 0.1694, 0.0132], ["N", 0.844, 0.5086, 0.0146], ["N", 0.0084, 0.8384, 0.0139], ["N", 0.0017, 0.3362, 0.0145], ["Ga", 0.1671, 0.6673, 0.0569], ["Ga", 0.3352, 0.0008, 0.0565], ["Ga", 0.1664, 0.167, 0.0559], ["Ga", 0.3332, 0.4998, 0.0564], ["Ga", 0.5008, 0.8348, 0.0571], ["Ga", 0.5011, 0.3339, 0.0569], ["Ga", 0.6672, 0.6663, 0.057], ["Ga", 0.8349, 0.9993, 0.0563], ["Ga", 0.6663, 0.1665, 0.0562], ["Ga", 0.835, 0.5013, 0.0568], ["Ga", 0.0012, 0.8344, 0.0564], ["Ga", 0.0005, 0.334, 0.0568], ["N", 0.0, 0.5, 0.0706], ["N", 0.1667, 0.8333, 0.0706], ["N", 0.0, 0.0, 0.0706], ["N", 0.1667, 0.3333, 0.0706], ["N", 0.3333, 0.6667, 0.0706], ["N", 0.3333, 0.1667, 0.0706], ["N", 0.5, 0.5, 0.0706], ["N", 0.6667, 0.8333, 0.0706], ["N", 0.5, 0.0, 0.0706], ["N", 0.6667, 0.3333, 0.0706], ["N", 0.8333, 0.6667, 0.0706], ["N", 0.8333, 0.1667, 0.0706], ["Ga", 0.0, 0.5, 0.1132], ["Ga", 0.1667, 0.8333, 0.1132], ["Ga", 0.0, 0.0, 0.1132], ["Ga", 0.1667, 0.3333, 0.1132], ["Ga", 0.3333, 0.6667, 0.1132], ["Ga", 0.3333, 0.1667, 0.1132], ["Ga", 0.5, 0.5, 0.1132], ["Ga", 0.6667, 0.8333, 0.1132], ["Ga", 0.5, 0.0, 0.1132], ["Ga", 0.6667, 0.3333, 0.1132], ["Ga", 0.8333, 0.6667, 0.1132], ["Ga", 0.8333, 0.1667, 0.1132], ["N", 0.1667, 0.6667, 0.1272], ["N", 0.3333, 1.0, 0.1272], ["N", 0.1667, 0.1667, 0.1272], ["N", 0.3333, 0.5, 0.1272], ["N", 0.5, 0.8333, 0.1272], ["N", 0.5, 0.3333, 0.1272], ["N", 0.6667, 0.6667, 0.1272], ["N", 0.8333, 1.0, 0.1272], ["N", 0.6667, 0.1667, 0.1272], ["N", 0.8333, 0.5, 0.1272], ["N", 0.0, 0.8333, 0.1272], ["N", 1.0, 0.3333, 0.1272], ["Ga", 0.1667, 0.6667, 0.1698], ["Ga", 0.3333, 1.0, 0.1698], ["Ga", 0.1667, 0.1667, 0.1698], ["Ga", 0.3333, 0.5, 0.1698], ["Ga", 0.5, 0.8333, 0.1698], ["Ga", 0.5, 0.3333, 0.1698], ["Ga", 0.6667, 0.6667, 0.1698], ["Ga", 0.8333, 1.0, 0.1698], ["Ga", 0.6667, 0.1667, 0.1698], ["Ga", 0.8333, 0.5, 0.1698], ["Ga", 0.0, 0.8333, 0.1698], ["Ga", 1.0, 0.3333, 0.1698], ["N", 0.0, 0.5, 0.1838], ["N", 0.1667, 0.8333, 0.1838], ["N", 0.0, 0.0, 0.1838], ["N", 0.1667, 0.3333, 0.1838], ["N", 0.3333, 0.6667, 0.1838], ["N", 0.3333, 0.1667, 0.1838], ["N", 0.5, 0.5, 0.1838], ["N", 0.6667, 0.8333, 0.1838], ["N", 0.5, 0.0, 0.1838], ["N", 0.6667, 0.3333, 0.1838], ["N", 0.8333, 0.6667, 0.1838], ["N", 0.8333, 0.1667, 0.1838], ["Ga", 0.0, 0.5, 0.2264], ["Ga", 0.1667, 0.8333, 0.2264], ["Ga", 0.0, 0.0, 0.2264], ["Ga", 0.1667, 0.3333, 0.2264], ["Ga", 0.3333, 0.6667, 0.2264], ["Ga", 0.3333, 0.1667, 0.2264], ["Ga", 0.5, 0.5, 0.2264], ["Ga", 0.6667, 0.8333, 0.2264], ["Ga", 0.5, 0.0, 0.2264], ["Ga", 0.6667, 0.3333, 0.2264], ["Ga", 0.8333, 0.6667, 0.2264], ["Ga", 0.8333, 0.1667, 0.2264], ["N", 0.1667, 0.6667, 0.2404], ["N", 0.3333, 1.0, 0.2404], ["N", 0.1667, 0.1667, 0.2404], ["N", 0.3333, 0.5, 0.2404], ["N", 0.5, 0.8333, 0.2404], ["N", 0.5, 0.3333, 0.2404], ["N", 0.6667, 0.6667, 0.2404], ["N", 0.8333, 1.0, 0.2404], ["N", 0.6667, 0.1667, 0.2404], ["N", 0.8333, 0.5, 0.2404], ["N", 0.0, 0.8333, 0.2404], ["N", 1.0, 0.3333, 0.2404], ["H", 0.3333, 1.0, 0.2626], ["H", 0.1667, 0.1667, 0.2626], ["H", 0.3333, 0.5, 0.2626], ["H", 0.5, 0.8333, 0.2626], ["H", 0.6667, 0.6667, 0.2626], ["H", 0.6667, 0.1667, 0.2626], ["H", 0.8333, 0.5, 0.2626], ["H", 0.0, 0.8333, 0.2626], ["H", 1.0, 0.3333, 0.2626], ["Sc", 0.7163, 0.3095, 0.8892], ["Al", 0.3214, 0.264, 0.7845], ["O", 0.9915, 0.6049, 0.8454], ["Sc", 0.1761, 0.4887, 0.7281], ["O", 0.7993, 0.9052, 0.809], ["O", 0.0223, 0.7142, 0.6962], ["Al", 0.52, 0.8486, 0.6723], ["Al", 0.0614, 0.2503, 0.8071], ["O", 0.8946, 0.172, 0.7932], ["O", 0.2734, 0.5358, 0.914], ["O", 0.3456, 0.2562, 0.8926], ["O", 0.3471, 0.4891, 0.7025], ["O", 0.1414, 0.6512, 0.7361], ["Sc", 0.9067, 0.653, 0.8073], ["Al", 0.6322, 0.5405, 0.8806], ["O", 0.813, 0.8837, 0.9186], ["Al", 0.7882, 0.41, 0.6717], ["Sc", 0.6292, 0.7418, 0.8236], ["O", 0.6336, 0.803, 0.9625], ["O", 0.351, 0.1799, 0.9605], ["O", 0.1173, 0.4954, 0.6882], ["Al", 0.1899, 0.5272, 0.9472], ["Al", 0.4818, 0.635, 0.7198], ["O", 0.4827, 0.3708, 0.766], ["O", 0.7016, 0.3898, 0.9622], ["O", 0.3661, 0.8739, 0.7598], ["O", 0.554, 0.0993, 0.8024], ["O", 0.2677, 0.7615, 0.8912], ["O", 0.0351, 0.5265, 0.9594], ["O", 0.2651, 0.915, 0.8416], ["O", 0.2342, 0.3596, 0.7924], ["O", 0.7746, 0.1307, 0.907], ["O", 0.4502, 0.4516, 0.6512], ["O", 0.0241, 0.9943, 0.6552], ["Al", 0.2201, 0.0247, 0.945], ["O", 0.5511, 0.2099, 0.9148], ["Al", 0.9903, 0.3337, 0.6668], ["O", 0.985, 0.3441, 0.7427], ["O", 0.8964, 0.7324, 0.7458], ["O", 0.6391, 0.4137, 0.8588], ["Al", 0.1637, 0.713, 0.773], ["O", 0.8483, 0.2817, 0.8585], ["Al", 0.7801, 0.7909, 0.7311], ["O", 0.1608, 0.3659, 0.6499], ["Sc", 0.1032, 0.7779, 0.8711], ["O", 0.8353, 0.1422, 0.9623], ["O", 0.366, 0.6216, 0.747], ["Sc", 0.5347, 0.3521, 0.9391], ["Al", 0.4755, 0.3148, 0.6676], ["O", 0.9866, 0.7522, 0.9097], ["O", 0.8688, 0.945, 0.7523], ["O", 0.076, 0.1245, 0.8282], ["O", 0.8425, 0.829, 0.6951], ["O", 0.4905, 0.4924, 0.9607], ["Al", 0.7858, 0.0039, 0.777], ["O", 0.2695, 0.6706, 0.7974], ["O", 0.1109, 0.8376, 0.7843], ["Al", 0.8664, 0.9943, 0.6719], ["Al", 0.5496, 0.033, 0.7664], ["Al", 0.717, 0.8515, 0.8869], ["O", 0.3725, 0.2096, 0.8159], ["O", 0.7036, 0.6113, 0.8024], ["Al", 0.8891, 0.1685, 0.8771], ["O", 0.1401, 0.357, 0.9593], ["O", 0.8358, 0.9972, 0.8645], ["Sc", 0.3419, 0.8593, 0.9317], ["Al", 0.8527, 0.2014, 0.7208], ["O", 0.3369, 0.6796, 0.9604], ["Al", 0.3208, 0.4941, 0.6654], ["Al", 0.2699, 0.5179, 0.8134], ["Sc", 0.0615, 0.9386, 0.7476], ["O", 0.8566, 0.6985, 0.9609], ["O", 0.8249, 0.6319, 0.6472], ["Al", 0.9368, 0.429, 0.836], ["O", 0.3696, 0.8533, 0.698], ["Sc", 0.5776, 0.279, 0.8253], ["O", 0.6972, 0.7115, 0.8641], ["Al", 0.5718, 0.5522, 0.7758], ["Sc", 0.875, 0.5517, 0.9353], ["Sc", 0.2677, 0.3773, 0.8869], ["Sc", 0.6847, 0.9803, 0.9392], ["Al", 0.3524, 0.959, 0.7239], ["O", 0.2812, 0.9955, 0.9111], ["O", 0.6191, 0.6426, 0.7423], ["O", 0.5759, 0.7948, 0.7038], ["O", 0.3249, 0.1556, 0.6541], ["Sc", 0.4932, 0.6421, 0.9368], ["O", 0.4868, 0.1167, 0.7409], ["O", 0.5914, 0.8924, 0.7797], ["O", 0.7782, 0.5216, 0.6981], ["O", 0.7914, 0.3913, 0.8128], ["Sc", 0.3867, 0.6838, 0.8781], ["O", 0.3698, 0.6726, 0.6539], ["Al", 0.1822, 0.9974, 0.6706], ["O", 0.0005, 0.8573, 0.8387], ["O", 0.0521, 0.2591, 0.8949], ["Sc", 0.4617, 0.9647, 0.8359], ["O", 0.7004, 0.4966, 0.9112], ["O", 0.2097, 0.9868, 0.7112], ["O", 0.467, 0.6116, 0.7967], ["O", 0.1864, 0.101, 0.7728], ["O", 0.8936, 0.4085, 0.9123], ["O", 0.8964, 0.1605, 0.6493], ["O", 0.9126, 0.1059, 0.7026], ["O", 0.931, 0.4393, 0.6473], ["Sc", 0.1845, 0.7084, 0.6824], ["Sc", 0.9192, 0.574, 0.7319], ["Al", 0.9262, 0.9657, 0.8362], ["O", 0.2121, 0.8703, 0.9607], ["Al", 0.9236, 0.8343, 0.9345], ["O", 0.5123, 0.98, 0.9571], ["O", 0.5561, 0.821, 0.9059], ["O", 0.983, 0.5671, 0.7794], ["O", 0.6948, 0.8779, 0.6531], ["O", 0.0731, 0.4091, 0.8205], ["Al", 0.4237, 0.7436, 0.7744], ["Al", 0.409, 0.141, 0.8904], ["Al", 0.5595, 0.3033, 0.7366], ["O", 0.4927, 0.3149, 0.7042], ["O", 0.5178, 0.1347, 0.861], ["O", 0.6313, 0.3295, 0.651], ["O", 0.8355, 0.3002, 0.6922], ["O", 0.1837, 0.855, 0.6523], ["O", 0.5188, 0.9825, 0.6524], ["O", 0.0485, 0.9876, 0.9555], ["Al", 0.8668, 0.6931, 0.6814], ["O", 0.3111, 0.5135, 0.851], ["O", 0.7341, 0.3817, 0.7495], ["Sc", 0.9492, 0.2808, 0.9315], ["Sc", 0.1865, 0.0039, 0.8146], ["Sc", 0.8498, 0.3319, 0.7752], ["O", 0.7296, 0.1156, 0.7511], ["O", 0.5143, 0.8171, 0.8456], ["O", 0.4887, 0.5434, 0.8975]]}, "structure_after_r2scan": {"lattice_angstrom": [[9.567, 5.524, 0.0], [-9.567, 5.524, 0.0], [0.0, 0.0, 45.885]], "sites_fractional": [["Ga", 0.9867, 0.4918, 0.6095], ["Ga", 0.1669, 0.8336, 0.6121], ["Ga", 0.0019, 0.9985, 0.6127], ["Ga", 0.1607, 0.3321, 0.6102], ["Ga", 0.3378, 0.6688, 0.6118], ["Ga", 0.3294, 0.1613, 0.6115], ["Ga", 0.496, 0.4954, 0.6111], ["Ga", 0.6688, 0.837, 0.6133], ["Ga", 0.5023, 0.9978, 0.6145], ["Ga", 0.6625, 0.3309, 0.6105], ["Ga", 0.8311, 0.6653, 0.6091], ["Ga", 0.8356, 0.162, 0.6115], ["N", 0.1638, 0.6625, 0.5999], ["N", 0.3355, 0.9987, 0.5981], ["N", 0.1654, 0.1661, 0.5982], ["N", 0.3313, 0.4997, 0.5975], ["N", 0.5012, 0.8325, 0.5976], ["N", 0.4944, 0.3287, 0.5972], ["N", 0.6607, 0.6658, 0.5983], ["N", 0.836, 0.9958, 0.5973], ["N", 0.668, 0.165, 0.5987], ["N", 0.8256, 0.4964, 0.5952], ["N", 0.0018, 0.834, 0.5973], ["N", 0.9967, 0.3313, 0.5958], ["Ga", 0.1666, 0.6664, 0.5557], ["Ga", 0.3346, 0.0, 0.5555], ["Ga", 0.1662, 0.1662, 0.5552], ["Ga", 0.3332, 0.5004, 0.555], ["Ga", 0.5009, 0.8338, 0.5555], ["Ga", 0.4992, 0.3327, 0.5548], ["Ga", 0.6653, 0.6672, 0.5554], ["Ga", 0.8338, 0.9991, 0.5552], ["Ga", 0.6668, 0.1659, 0.5558], ["Ga", 0.832, 0.4992, 0.5539], ["Ga", 0.0007, 0.8342, 0.555], ["Ga", 0.9992, 0.3326, 0.5543], ["N", 0.0, 0.5, 0.5409], ["N", 0.1667, 0.8333, 0.5409], ["N", 0.0, 0.0, 0.5409], ["N", 0.1667, 0.3333, 0.5409], ["N", 0.3333, 0.6667, 0.5409], ["N", 0.3333, 0.1667, 0.5409], ["N", 0.5, 0.5, 0.5409], ["N", 0.6667, 0.8333, 0.5409], ["N", 0.5, 0.0, 0.5409], ["N", 0.6667, 0.3333, 0.5409], ["N", 0.8333, 0.6667, 0.5409], ["N", 0.8333, 0.1667, 0.5409], ["Ga", 0.0, 0.5, 0.4983], ["Ga", 0.1667, 0.8333, 0.4983], ["Ga", 0.0, 0.0, 0.4983], ["Ga", 0.1667, 0.3333, 0.4983], ["Ga", 0.3333, 0.6667, 0.4983], ["Ga", 0.3333, 0.1667, 0.4983], ["Ga", 0.5, 0.5, 0.4983], ["Ga", 0.6667, 0.8333, 0.4983], ["Ga", 0.5, 0.0, 0.4983], ["Ga", 0.6667, 0.3333, 0.4983], ["Ga", 0.8333, 0.6667, 0.4983], ["Ga", 0.8333, 0.1667, 0.4983], ["N", 0.1667, 0.6667, 0.4843], ["N", 0.3333, 1.0, 0.4843], ["N", 0.1667, 0.1667, 0.4843], ["N", 0.3333, 0.5, 0.4843], ["N", 0.5, 0.8333, 0.4843], ["N", 0.5, 0.3333, 0.4843], ["N", 0.6667, 0.6667, 0.4843], ["N", 0.8333, 1.0, 0.4843], ["N", 0.6667, 0.1667, 0.4843], ["N", 0.8333, 0.5, 0.4843], ["N", 0.0, 0.8333, 0.4843], ["N", 1.0, 0.3333, 0.4843], ["Ga", 0.1667, 0.6667, 0.4417], ["Ga", 0.3333, 1.0, 0.4417], ["Ga", 0.1667, 0.1667, 0.4417], ["Ga", 0.3333, 0.5, 0.4417], ["Ga", 0.5, 0.8333, 0.4417], ["Ga", 0.5, 0.3333, 0.4417], ["Ga", 0.6667, 0.6667, 0.4417], ["Ga", 0.8333, 1.0, 0.4417], ["Ga", 0.6667, 0.1667, 0.4417], ["Ga", 0.8333, 0.5, 0.4417], ["Ga", 0.0, 0.8333, 0.4417], ["Ga", 1.0, 0.3333, 0.4417], ["N", 0.0, 0.5, 0.4277], ["N", 0.1667, 0.8333, 0.4277], ["N", 0.0, 0.0, 0.4277], ["N", 0.1667, 0.3333, 0.4277], ["N", 0.3333, 0.6667, 0.4277], ["N", 0.3333, 0.1667, 0.4277], ["N", 0.5, 0.5, 0.4277], ["N", 0.6667, 0.8333, 0.4277], ["N", 0.5, 0.0, 0.4277], ["N", 0.6667, 0.3333, 0.4277], ["N", 0.8333, 0.6667, 0.4277], ["N", 0.8333, 0.1667, 0.4277], ["Ga", 0.0, 0.5, 0.3851], ["Ga", 0.1667, 0.8333, 0.3851], ["Ga", 0.0, 0.0, 0.3851], ["Ga", 0.1667, 0.3333, 0.3851], ["Ga", 0.3333, 0.6667, 0.3851], ["Ga", 0.3333, 0.1667, 0.3851], ["Ga", 0.5, 0.5, 0.3851], ["Ga", 0.6667, 0.8333, 0.3851], ["Ga", 0.5, 0.0, 0.3851], ["Ga", 0.6667, 0.3333, 0.3851], ["Ga", 0.8333, 0.6667, 0.3851], ["Ga", 0.8333, 0.1667, 0.3851], ["N", 0.1667, 0.6667, 0.3711], ["N", 0.3333, 1.0, 0.3711], ["N", 0.1667, 0.1667, 0.3711], ["N", 0.3333, 0.5, 0.3711], ["N", 0.5, 0.8333, 0.3711], ["N", 0.5, 0.3333, 0.3711], ["N", 0.6667, 0.6667, 0.3711], ["N", 0.8333, 1.0, 0.3711], ["N", 0.6667, 0.1667, 0.3711], ["N", 0.8333, 0.5, 0.3711], ["N", 0.0, 0.8333, 0.3711], ["N", 1.0, 0.3333, 0.3711], ["H", 0.3333, 1.0, 0.3489], ["H", 0.1667, 0.1667, 0.3489], ["H", 0.3333, 0.5, 0.3489], ["H", 0.5, 0.8333, 0.3489], ["H", 0.6667, 0.6667, 0.3489], ["H", 0.6667, 0.1667, 0.3489], ["H", 0.8333, 0.5, 0.3489], ["H", 0.0, 0.8333, 0.3489], ["H", 1.0, 0.3333, 0.3489], ["Ga", 0.004, 0.5048, 0.0004], ["Ga", 0.1718, 0.8373, 0.0009], ["Ga", 0.005, 0.9993, 0.9977], ["Ga", 0.1628, 0.3353, 0.9983], ["Ga", 0.3381, 0.6735, 0.0016], ["Ga", 0.3389, 0.1737, 0.0005], ["Ga", 0.4999, 0.5011, 0.0019], ["Ga", 0.6631, 0.8272, 0.0011], ["Ga", 0.5011, 0.0009, 0.9975], ["Ga", 0.6737, 0.341, 0.0001], ["Ga", 0.8353, 0.671, 0.0005], ["Ga", 0.833, 0.1633, 0.0014], ["N", 0.1701, 0.6707, 0.0144], ["N", 0.339, 0.0057, 0.0138], ["N", 0.1663, 0.1699, 0.0122], ["N", 0.3302, 0.5009, 0.0139], ["N", 0.502, 0.8384, 0.0148], ["N", 0.504, 0.3361, 0.0147], ["N", 0.6678, 0.6652, 0.0151], ["N", 0.8365, 0.995, 0.0132], ["N", 0.6663, 0.1681, 0.0129], ["N", 0.8403, 0.5068, 0.0143], ["N", 0.0051, 0.8373, 0.014], ["N", 0.9977, 0.3344, 0.0141], ["Ga", 0.1669, 0.6672, 0.0569], ["Ga", 0.335, 0.001, 0.0563], ["Ga", 0.166, 0.167, 0.0558], ["Ga", 0.3322, 0.4997, 0.0565], ["Ga", 0.5002, 0.8347, 0.0569], ["Ga", 0.5007, 0.3334, 0.0569], ["Ga", 0.6671, 0.6665, 0.0571], ["Ga", 0.8343, 0.9988, 0.0562], ["Ga", 0.6656, 0.1664, 0.056], ["Ga", 0.8344, 0.5011, 0.0566], ["Ga", 0.0007, 0.8342, 0.0564], ["Ga", 1.0, 0.3338, 0.0565], ["N", 0.0, 0.5, 0.0706], ["N", 0.1667, 0.8333, 0.0706], ["N", 0.0, 0.0, 0.0706], ["N", 0.1667, 0.3333, 0.0706], ["N", 0.3333, 0.6667, 0.0706], ["N", 0.3333, 0.1667, 0.0706], ["N", 0.5, 0.5, 0.0706], ["N", 0.6667, 0.8333, 0.0706], ["N", 0.5, 0.0, 0.0706], ["N", 0.6667, 0.3333, 0.0706], ["N", 0.8333, 0.6667, 0.0706], ["N", 0.8333, 0.1667, 0.0706], ["Ga", 0.0, 0.5, 0.1132], ["Ga", 0.1667, 0.8333, 0.1132], ["Ga", 0.0, 0.0, 0.1132], ["Ga", 0.1667, 0.3333, 0.1132], ["Ga", 0.3333, 0.6667, 0.1132], ["Ga", 0.3333, 0.1667, 0.1132], ["Ga", 0.5, 0.5, 0.1132], ["Ga", 0.6667, 0.8333, 0.1132], ["Ga", 0.5, 0.0, 0.1132], ["Ga", 0.6667, 0.3333, 0.1132], ["Ga", 0.8333, 0.6667, 0.1132], ["Ga", 0.8333, 0.1667, 0.1132], ["N", 0.1667, 0.6667, 0.1272], ["N", 0.3333, 1.0, 0.1272], ["N", 0.1667, 0.1667, 0.1272], ["N", 0.3333, 0.5, 0.1272], ["N", 0.5, 0.8333, 0.1272], ["N", 0.5, 0.3333, 0.1272], ["N", 0.6667, 0.6667, 0.1272], ["N", 0.8333, 1.0, 0.1272], ["N", 0.6667, 0.1667, 0.1272], ["N", 0.8333, 0.5, 0.1272], ["N", 0.0, 0.8333, 0.1272], ["N", 1.0, 0.3333, 0.1272], ["Ga", 0.1667, 0.6667, 0.1698], ["Ga", 0.3333, 1.0, 0.1698], ["Ga", 0.1667, 0.1667, 0.1698], ["Ga", 0.3333, 0.5, 0.1698], ["Ga", 0.5, 0.8333, 0.1698], ["Ga", 0.5, 0.3333, 0.1698], ["Ga", 0.6667, 0.6667, 0.1698], ["Ga", 0.8333, 1.0, 0.1698], ["Ga", 0.6667, 0.1667, 0.1698], ["Ga", 0.8333, 0.5, 0.1698], ["Ga", 0.0, 0.8333, 0.1698], ["Ga", 1.0, 0.3333, 0.1698], ["N", 0.0, 0.5, 0.1838], ["N", 0.1667, 0.8333, 0.1838], ["N", 0.0, 0.0, 0.1838], ["N", 0.1667, 0.3333, 0.1838], ["N", 0.3333, 0.6667, 0.1838], ["N", 0.3333, 0.1667, 0.1838], ["N", 0.5, 0.5, 0.1838], ["N", 0.6667, 0.8333, 0.1838], ["N", 0.5, 0.0, 0.1838], ["N", 0.6667, 0.3333, 0.1838], ["N", 0.8333, 0.6667, 0.1838], ["N", 0.8333, 0.1667, 0.1838], ["Ga", 0.0, 0.5, 0.2264], ["Ga", 0.1667, 0.8333, 0.2264], ["Ga", 0.0, 0.0, 0.2264], ["Ga", 0.1667, 0.3333, 0.2264], ["Ga", 0.3333, 0.6667, 0.2264], ["Ga", 0.3333, 0.1667, 0.2264], ["Ga", 0.5, 0.5, 0.2264], ["Ga", 0.6667, 0.8333, 0.2264], ["Ga", 0.5, 0.0, 0.2264], ["Ga", 0.6667, 0.3333, 0.2264], ["Ga", 0.8333, 0.6667, 0.2264], ["Ga", 0.8333, 0.1667, 0.2264], ["N", 0.1667, 0.6667, 0.2404], ["N", 0.3333, 1.0, 0.2404], ["N", 0.1667, 0.1667, 0.2404], ["N", 0.3333, 0.5, 0.2404], ["N", 0.5, 0.8333, 0.2404], ["N", 0.5, 0.3333, 0.2404], ["N", 0.6667, 0.6667, 0.2404], ["N", 0.8333, 1.0, 0.2404], ["N", 0.6667, 0.1667, 0.2404], ["N", 0.8333, 0.5, 0.2404], ["N", 0.0, 0.8333, 0.2404], ["N", 1.0, 0.3333, 0.2404], ["H", 0.3333, 1.0, 0.2626], ["H", 0.1667, 0.1667, 0.2626], ["H", 0.3333, 0.5, 0.2626], ["H", 0.5, 0.8333, 0.2626], ["H", 0.6667, 0.6667, 0.2626], ["H", 0.6667, 0.1667, 0.2626], ["H", 0.8333, 0.5, 0.2626], ["H", 0.0, 0.8333, 0.2626], ["H", 1.0, 0.3333, 0.2626], ["Sc", 0.7012, 0.304, 0.8892], ["Al", 0.2979, 0.2503, 0.783], ["O", 0.971, 0.5927, 0.8454], ["Sc", 0.1573, 0.4817, 0.7283], ["O", 0.7712, 0.8905, 0.809], ["O", 0.0112, 0.7079, 0.6967], ["Al", 0.5145, 0.8429, 0.6727], ["Al", 0.039, 0.239, 0.8064], ["O", 0.8702, 0.1608, 0.7933], ["O", 0.2641, 0.5319, 0.9131], ["O", 0.2916, 0.2151, 0.8807], ["O", 0.3327, 0.4833, 0.7023], ["O", 0.1201, 0.6404, 0.737], ["Sc", 0.8849, 0.6445, 0.8078], ["Al", 0.6122, 0.5211, 0.8813], ["O", 0.7989, 0.8742, 0.9184], ["Al", 0.779, 0.4045, 0.672], ["Sc", 0.6027, 0.7254, 0.8241], ["O", 0.6204, 0.7935, 0.9624], ["O", 0.3421, 0.1808, 0.96], ["O", 0.1021, 0.4912, 0.6884], ["Al", 0.1793, 0.5216, 0.9463], ["Al", 0.4638, 0.6257, 0.7205], ["O", 0.4609, 0.3603, 0.7653], ["O", 0.6938, 0.3872, 0.9615], ["O", 0.3421, 0.8656, 0.7603], ["O", 0.5363, 0.0913, 0.8016], ["O", 0.2473, 0.756, 0.891], ["O", 0.0292, 0.5264, 0.9593], ["O", 0.2396, 0.9031, 0.8406], ["O", 0.2129, 0.3475, 0.792], ["O", 0.7546, 0.1176, 0.9069], ["O", 0.4437, 0.4474, 0.6509], ["O", 0.0197, 0.9948, 0.6546], ["Al", 0.2115, 0.0232, 0.9451], ["O", 0.5246, 0.2178, 0.9119], ["Al", 0.9809, 0.3296, 0.6671], ["O", 0.9675, 0.3352, 0.7433], ["O", 0.8711, 0.7255, 0.7441], ["O", 0.6176, 0.3981, 0.8587], ["Al", 0.1401, 0.7031, 0.7735], ["O", 0.8293, 0.271, 0.8588], ["Al", 0.7483, 0.787, 0.7284], ["O", 0.1538, 0.3663, 0.6497], ["Sc", 0.0812, 0.7692, 0.8698], ["O", 0.8219, 0.131, 0.9622], ["O", 0.3476, 0.6181, 0.7465], ["Sc", 0.5284, 0.3614, 0.9385], ["Al", 0.468, 0.3105, 0.6673], ["O", 0.9768, 0.749, 0.9096], ["O", 0.8405, 0.9352, 0.7514], ["O", 0.0504, 0.1088, 0.8264], ["O", 0.8402, 0.8322, 0.6948], ["O", 0.4818, 0.491, 0.9624], ["Al", 0.7617, 0.9927, 0.7771], ["O", 0.2472, 0.6592, 0.7976], ["O", 0.0832, 0.8253, 0.7841], ["Al", 0.8625, 0.9948, 0.6713], ["Al", 0.5295, 0.0244, 0.7659], ["Al", 0.699, 0.838, 0.8872], ["O", 0.3504, 0.1923, 0.8135], ["O", 0.6796, 0.5978, 0.8031], ["Al", 0.8678, 0.1554, 0.8769], ["O", 0.1301, 0.352, 0.9586], ["O", 0.813, 0.9826, 0.8644], ["Sc", 0.3268, 0.855, 0.9312], ["Al", 0.8387, 0.1938, 0.7209], ["O", 0.3265, 0.6721, 0.9601], ["Al", 0.3156, 0.4898, 0.665], ["Al", 0.2503, 0.5061, 0.8132], ["Sc", 0.0316, 0.9268, 0.7453], ["O", 0.8492, 0.6941, 0.9609], ["O", 0.8232, 0.638, 0.6469], ["Al", 0.9161, 0.4168, 0.8358], ["O", 0.3604, 0.8436, 0.6992], ["Sc", 0.5551, 0.265, 0.8247], ["O", 0.6592, 0.6887, 0.8658], ["Al", 0.5513, 0.5409, 0.7758], ["Sc", 0.8703, 0.548, 0.935], ["Sc", 0.2483, 0.3599, 0.8856], ["Sc", 0.6714, 0.9701, 0.9393], ["Al", 0.3338, 0.949, 0.7241], ["O", 0.271, 0.9922, 0.9116], ["O", 0.5988, 0.631, 0.7426], ["O", 0.5753, 0.7864, 0.7047], ["O", 0.319, 0.1519, 0.6535], ["Sc", 0.476, 0.6301, 0.9367], ["O", 0.4675, 0.1077, 0.7406], ["O", 0.5681, 0.884, 0.7789], ["O", 0.7656, 0.5179, 0.6972], ["O", 0.7699, 0.3778, 0.813], ["Sc", 0.3609, 0.6777, 0.8771], ["O", 0.3681, 0.6688, 0.6539], ["Al", 0.1751, 0.9953, 0.6701], ["O", 0.9709, 0.8401, 0.8381], ["O", 0.032, 0.2465, 0.8945], ["Sc", 0.4368, 0.9524, 0.8341], ["O", 0.7035, 0.4948, 0.9099], ["O", 0.196, 0.979, 0.71], ["O", 0.4444, 0.6003, 0.7964], ["O", 0.1609, 0.0892, 0.771], ["O", 0.8811, 0.3967, 0.913], ["O", 0.89, 0.1583, 0.6492], ["O", 0.9062, 0.1058, 0.7022], ["O", 0.9201, 0.433, 0.6471], ["Sc", 0.173, 0.7042, 0.6824], ["Sc", 0.8996, 0.5685, 0.7323], ["Al", 0.9014, 0.9526, 0.8354], ["O", 0.2028, 0.8686, 0.961], ["Al", 0.9131, 0.8291, 0.9345], ["O", 0.5006, 0.9739, 0.9566], ["O", 0.5361, 0.8003, 0.9055], ["O", 0.9593, 0.5573, 0.7798], ["O", 0.689, 0.8763, 0.6532], ["O", 0.0543, 0.3982, 0.8206], ["Al", 0.4003, 0.7358, 0.7745], ["Al", 0.3845, 0.1311, 0.8874], ["Al", 0.5396, 0.2941, 0.7366], ["O", 0.4785, 0.3093, 0.7038], ["O", 0.4963, 0.1182, 0.8599], ["O", 0.6241, 0.3267, 0.6508], ["O", 0.8235, 0.2938, 0.6923], ["O", 0.1755, 0.8512, 0.6523], ["O", 0.5083, 0.9745, 0.6528], ["O", 0.0385, 0.9843, 0.9552], ["Al", 0.8589, 0.6915, 0.6816], ["O", 0.2974, 0.5047, 0.8511], ["O", 0.7142, 0.3737, 0.7491], ["Sc", 0.9362, 0.2691, 0.9312], ["Sc", 0.1617, 0.9933, 0.8133], ["Sc", 0.8275, 0.3218, 0.7749], ["O", 0.7097, 0.1068, 0.7503], ["O", 0.4882, 0.8058, 0.8447], ["O", 0.4667, 0.487, 0.9035]]}, "definitions": "The barrier for holes is the channel's valence edge less the insulator's, and that for electrons is the insulator's conduction edge less the channel's. By our own rule, the glass's valence edge passes over one filled level for every 20 anions, which in oxides usually puts it 0.2 to 0.7 eV under the highest, and with nitrogen can put it further. Its conduction edge passes over up to as many empty levels that are spread over fewer than ten atoms.", "run_times": ["r²SCAN and HSE06 on the channel's crystal (4 atoms): 11 s on 16 vCPUs (Intel Xeon).", "melt, quench and vibrations of the glass with PET-MAD, 6 runs (120 atoms): 1,468 to 2,858 s each on 4 vCPUs (AMD EPYC, Intel Xeon).", "r²SCAN relaxation of the glass in the DFT code, 6 runs (120 atoms): 139 to 681 s each on 16 vCPUs (AMD EPYC).", "levels of the glass in the DFT code, once with HSE06 and twice with dielectric-dependent PBE0, 6 runs (120 atoms): 236 to 462 s each on 16 vCPUs (AMD EPYC, Intel Xeon).", "melt and quench of the insulator on the channel with PET-MAD, 10 runs (302 atoms): 946 to 1,698 s each on 16 vCPUs (AMD EPYC, Intel Xeon).", "r²SCAN relaxation of the stack in the DFT code, 10 runs (392 atoms): 336 to 787 s each on 16 vCPUs (AMD EPYC, Intel Xeon)."]}